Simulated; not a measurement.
{"formula": "Cs", "space_group": "Im-3m", "property": "the elastic constants, and the bulk, shear and Young's moduli", "method": {"name": "small strains, starting from the crystal as relaxed in r²SCAN+D3", "program": "our DFT code", "run_in": "r²SCAN+D3", "as_run": ["Our DFT code strained the relaxed crystal, in r²SCAN+D3."], "in_general": "The cell is strained slightly along each independent direction, its atoms are relaxed, and the elastic constants are read from the stresses, in the ground state's own method and magnetic order. The moduli are Hill's means for a dense polycrystal at 0 K. They say how a perfect crystal gives at first, and nothing of when it yields or breaks. Our DFT code, VASP or ABINIT gives the forces and stresses, and our own scripts fit the constants to them. Outside our DFT code they also relax the atoms, and they correct VASP's stress for its cutoff."}, "notes": ["Our DFT code strained the relaxed crystal, in r²SCAN+D3."], "caution": "Some of these results are doubtful; see the notes after them.", "structure": {"cell": {"a": 6.211}, "sites": [["Cs", "2a", 0, 0, 0]], "relaxed_in": "r²SCAN+D3", "starting_structure": "a measured one from the Crystallography Open Database"}, "values": {"bulk_modulus_in_GPa": 2, "shear_modulus_in_GPa": 1, "Young's_modulus_in_GPa": 2}, "notes_on_the_results": {"notes": ["Elastic constants in GPa (atoms relaxed under strains of about 2%): C₁₁ = 2.3, C₁₂ = 1.7, C₄₄ = 1.3.", "A polycrystal, by Hill's mean: bulk modulus 1.9 GPa, shear modulus 0.7 GPa, Young's modulus 1.9 GPa, Poisson's ratio 0.34. The crystal is so anisotropic that the mean is only a rough guide, since Reuss's and Voigt's bounds put the shear modulus between 0.5 and 0.9 GPa."]}, "run_times": {"this_calculation": ["Our DFT code, r²SCAN+D3 relaxation in a fixed cell for the elastic constants, 2 runs (1 atom, 15×15×15 k-mesh, 1 step): 4 to 5 s each on 16 vCPUs (AMD EPYC)."]}}